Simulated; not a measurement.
{"formula": "LiSrAlF6", "space_group": "P-31c", "property": "infrared spectrum", "method": {"name": "r²SCAN, from the harmonic vibrations at Γ and the Born charges", "program": "dft", "known_error": "In our tests of r²SCAN on 200 measured infrared and Raman lines of 41 crystals, half of the frequencies were within 1.6% and nine in ten within 7%, soft ones worst, but no intensity was compared with a measurement."}, "notes": ["By symmetry, the optical modes are 3A1g + 8Eg, seen in Raman spectra alone; 5A2u + 9Eu, seen in infrared spectra alone; and 4A1u + 5A2g, seen in neither.", "Only a few kinds of bond are examined in naming a mode's motion, so it may also stretch others.", "The lines are at their harmonic, transverse frequencies. Stability away from Γ wasn't calculated. Intensities are areas, averaged over directions and for a mole of the formula as it's written. A relative one has the largest as 100, and is null where symmetry forbids the line. Brackets give the direction of the field that is absorbed. Only the main shares of the kinetic energy are given.", "The remaining notes are on the crystal's structure and ground state.", "The gap of a halide in r²SCAN is typically 25 to 35% too narrow, by our tests."], "caution": "Some of these results are doubtful; see the notes after them.", "structure": {"cell": {"a": 5.06, "c": 10.293}, "sites": [["Li", "2c", "1/3", "2/3", 0.25], ["Sr", "2b", 0, 0, 0], ["Al", "2d", "2/3", "1/3", 0.25], ["F", "12i", 0.029, 0.3862, 0.6491]], "relaxed_in": "r²SCAN", "starting_structure": "a calculated one from the Materials Project"}, "values": {"infrared_active_lines": 14, "strongest_line_cm-1": 576, "its_intensity_km_per_mol": 689, "total_intensity_km_per_mol": 2608, "highest_polar_longitudinal_frequency_cm-1": 709, "lines": [{"frequency_cm-1": 83, "symmetry": "Eg", "relative_intensity": null, "raman_active": true, "kinetic_energy": "F 83%", "motion": "shifts AlF₆ groups"}, {"frequency_cm-1": 93, "symmetry": "Eu (⊥ c)", "relative_intensity": 8, "raman_active": false, "kinetic_energy": "F 69%, Sr 29%", "motion": "turns AlF₆ groups"}, {"frequency_cm-1": 94, "symmetry": "A2u (∥ c)", "relative_intensity": 8, "raman_active": false, "kinetic_energy": "F 70%, Sr 29%"}, {"frequency_cm-1": 109, "symmetry": "A2g", "relative_intensity": null, "raman_active": false, "kinetic_energy": "F 84%", "motion": "shifts AlF₆ groups"}, {"frequency_cm-1": 118, "symmetry": "Eu (⊥ c)", "relative_intensity": 0, "raman_active": false, "kinetic_energy": "Sr 90%"}, {"frequency_cm-1": 146, "symmetry": "Eg", "relative_intensity": null, "raman_active": true, "kinetic_energy": "F 97%", "motion": "turns AlF₆ groups"}, {"frequency_cm-1": 155, "symmetry": "Eu (⊥ c)", "relative_intensity": 17, "raman_active": false, "kinetic_energy": "F 69%, Sr 28%"}, {"frequency_cm-1": 173, "symmetry": "A1u", "relative_intensity": null, "raman_active": false, "kinetic_energy": "Sr 83%, F 17%"}, {"frequency_cm-1": 236, "symmetry": "A1u", "relative_intensity": null, "raman_active": false, "kinetic_energy": "F 90%", "motion": "bends AlF₆ groups"}, {"frequency_cm-1": 236, "symmetry": "A2g", "relative_intensity": null, "raman_active": false, "kinetic_energy": "F 87%", "motion": "turns AlF₆ groups"}, {"frequency_cm-1": 237, "symmetry": "Eg", "relative_intensity": null, "raman_active": true, "kinetic_energy": "F 97%", "motion": "bends AlF₆ groups"}, {"frequency_cm-1": 237, "symmetry": "Eu (⊥ c)", "relative_intensity": 6, "raman_active": false, "kinetic_energy": "F 85%", "motion": "bends AlF₆ groups"}, {"frequency_cm-1": 247, "symmetry": "A1g", "relative_intensity": null, "raman_active": true, "kinetic_energy": "F 100%", "motion": "bends AlF₆ groups"}, {"frequency_cm-1": 250, "symmetry": "A2u (∥ c)", "relative_intensity": 24, "raman_active": false, "kinetic_energy": "F 69%, Sr 31%"}, {"frequency_cm-1": 287, "symmetry": "A2u (∥ c)", "relative_intensity": 2, "raman_active": false, "kinetic_energy": "Li 72%, Al 18%"}, {"frequency_cm-1": 288, "symmetry": "A2g", "relative_intensity": null, "raman_active": false, "kinetic_energy": "Li 55%, Al 29%, F 16%"}, {"frequency_cm-1": 313, "symmetry": "Eu (⊥ c)", "relative_intensity": 13, "raman_active": false, "kinetic_energy": "F 92%", "motion": "bends AlF₆ groups"}, {"frequency_cm-1": 319, "symmetry": "Eg", "relative_intensity": null, "raman_active": true, "kinetic_energy": "F 91%", "motion": "bends AlF₆ groups"}, {"frequency_cm-1": 366, "symmetry": "Eu (⊥ c)", "relative_intensity": 57, "raman_active": false, "kinetic_energy": "Li 52%, F 44%"}, {"frequency_cm-1": 366, "symmetry": "Eg", "relative_intensity": null, "raman_active": true, "kinetic_energy": "Li 51%, F 46%"}, {"frequency_cm-1": 377, "symmetry": "A1g", "relative_intensity": null, "raman_active": true, "kinetic_energy": "F 100%", "motion": "bends AlF₆ groups"}, {"frequency_cm-1": 386, "symmetry": "A1u", "relative_intensity": null, "raman_active": false, "kinetic_energy": "F 95%", "motion": "bends AlF₆ groups"}, {"frequency_cm-1": 397, "symmetry": "A2u (∥ c)", "relative_intensity": 7, "raman_active": false, "kinetic_energy": "F 67%, Li 20%", "motion": "bends AlF₆ groups"}, {"frequency_cm-1": 406, "symmetry": "Eu (⊥ c)", "relative_intensity": 51, "raman_active": false, "kinetic_energy": "F 78%, Li 21%", "motion": "stretches Al–F antisymmetrically"}, {"frequency_cm-1": 409, "symmetry": "A2g", "relative_intensity": null, "raman_active": false, "kinetic_energy": "F 77%, Li 22%", "motion": "bends AlF₆ groups"}, {"frequency_cm-1": 415, "symmetry": "Eg", "relative_intensity": null, "raman_active": true, "kinetic_energy": "F 79%, Li 21%", "motion": "stretches Al–F antisymmetrically"}, {"frequency_cm-1": 439, "symmetry": "Eg", "relative_intensity": null, "raman_active": true, "kinetic_energy": "F 65%, Al 18%, Li 17%", "motion": "bends AlF₆ groups"}, {"frequency_cm-1": 439, "symmetry": "Eu (⊥ c)", "relative_intensity": 0, "raman_active": false, "kinetic_energy": "F 63%, Al 18%, Li 17%", "motion": "bends AlF₆ groups"}, {"frequency_cm-1": 558, "symmetry": "A1g", "relative_intensity": null, "raman_active": true, "kinetic_energy": "F 100%", "motion": "stretches Al–F symmetrically"}, {"frequency_cm-1": 562, "symmetry": "A1u", "relative_intensity": null, "raman_active": false, "kinetic_energy": "F 98%", "motion": "stretches Al–F symmetrically"}, {"frequency_cm-1": 576, "symmetry": "Eu (⊥ c)", "relative_intensity": 100, "raman_active": false, "kinetic_energy": "Al 56%, F 42%", "motion": "stretches Al–F antisymmetrically"}, {"frequency_cm-1": 583, "symmetry": "Eg", "relative_intensity": null, "raman_active": true, "kinetic_energy": "Al 55%, F 43%", "motion": "stretches Al–F antisymmetrically"}, {"frequency_cm-1": 594, "symmetry": "A2u (∥ c)", "relative_intensity": 83, "raman_active": false, "kinetic_energy": "Al 59%, F 36%", "motion": "stretches Al–F antisymmetrically"}, {"frequency_cm-1": 707, "symmetry": "A2g", "relative_intensity": null, "raman_active": false, "kinetic_energy": "Al 54%, F 36%", "motion": "stretches Al–F antisymmetrically"}]}, "ground_state": {"method": "r²SCAN", "program": "dft", "energy_above_hull_meV_per_atom": 0, "magnetic_order": "none"}, "notes_on_the_results": {"notes": ["The second strongest line, at 594 cm⁻¹, is 83% as strong as the strongest, so a small error could make them change places.", "The Born charges, as means over directions and each element's atoms, are 1.05 for Li, 2.42 for Sr, 2.82 for Al and −1.05 for F. A line's dipole needn't follow from the mean Born charges, since their principal values run from −1.41 to −0.77 for F.", "The remaining notes are on the crystal's structure and ground state.", "The crystal's relaxation began in space group P2_1/c with 36 atoms in the primitive cell, and ended within 0.03 Å of the higher symmetry of space group P-31c."]}, "run_times": {"this_property": ["r²SCAN DFPT Γ-point phonons, permittivity and Born charges with their ground state (18 atoms, 48 k-points, further k-points of its own for the field's response): 29 s on 16 vCPUs (Intel Xeon)."]}}